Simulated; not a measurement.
{"formula": "Ca4SiN4", "space_group": "P-1", "property": "spin–orbit splittings at the band edges", "method": {"name": "r²SCAN with spin–orbit coupling", "program": "dft", "known_error": "In our tests on 11 semiconductors with no atom heavier than tellurium, r²SCAN's split-off energies were typically 5% under the measured ones (in Carrier and Wei, arXiv:cond-mat/0403409), while its gaps are usually too narrow, and its spin splittings have had only one test against measurement (Sakano et al., arXiv:1205.3005)."}, "notes": ["The bands, and so the gap, were made self-consistent with spin–orbit coupling, with no atom moved.", "The crystal has an inversion, which with time reversal keeps every level twofold, so no band's spins are split.", "Coordinates of k are in the reciprocal axes of the conventional cell.", "The remaining notes are on the crystal's structure and ground state.", "The gap in r²SCAN is typically 20 to 30% too narrow, by our tests."], "values": {"r²SCAN_gap_without_the_coupling_eV": 2.05, "r²SCAN_gap_with_the_coupling_eV": 2.05, "valence_top_at": "near k = (0.37, 0.5, −0.21)", "conduction_bottom_at": "Γ", "valence_spin_splitting_meV": 0, "valence_spin_splitting_coefficient_α_eV_Å": 0, "conduction_spin_splitting_meV": 0, "conduction_spin_splitting_coefficient_α_eV_Å": 0}, "structure": {"cell": {"a": 5.852, "b": 6.066, "c": 8.232, "alpha": 73.91, "beta": 82.59, "gamma": 68.07}, "sites": [["Ca", "2i", 0.2181, 0.4426, 0.3502], ["Ca", "2i", 0.2301, 0.9552, 0.1208], ["Ca", "2i", 0.2706, 0.7888, 0.5423], ["Ca", "2i", 0.2738, 0.4941, 0.9393], ["Si", "2i", 0.2627, 0.1552, 0.7448], ["N", "2i", 0.0312, 0.2851, 0.893], ["N", "2i", 0.08, 0.1835, 0.5802], ["N", "2i", 0.447, 0.3426, 0.6844], ["N", "2i", 0.4513, 0.8418, 0.8366]], "relaxed_in": "r²SCAN", "starting_structure": "a calculated one from the Open Quantum Materials Database"}, "ground_state": {"method": "r²SCAN", "program": "dft", "energy_above_hull_meV_per_atom": 20, "magnetic_order": "none"}, "notes_on_the_results": {"notes": ["Without the coupling, neither edge is a threefold level that lies clear of the other bands, so no split-off energy is given.", "The remaining notes are on the crystal's structure and ground state.", "The crystal lies 20 meV per atom above another structure of this formula, a measured one (COD 4334785) in space group P2_1/c."]}, "run_times": {"this_property": ["r²SCAN+SOC single point with band energies (18 atoms, 40 k-points, with a search for the band edges over many further k-points): 21 s on 16 vCPUs (AMD EPYC)."]}}